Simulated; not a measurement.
{"formula": "LaSc2Ga3", "space_group": "P4/mmm", "property": "relaxed structure and formation energy", "method": {"name": "r²SCAN", "program": "dft", "known_error": "On alloys and other crystals with few anions or none in our tests, it missed measured formation enthalpies by 0.05 eV per atom and volumes by 1.5% on average. Its competing phases and elements may have used any of our builds. Put on one zero, their energies agreed within 0.13 meV per atom in nine of ten, but about one magnetic run in fifty ended in another state."}, "notes": ["A learned potential took the relaxation's first steps, and DFT finished it. No distortion of lower symmetry was looked for, except any that an order of spins or orbitals brings, so the crystal may be unstable against one.", "The hull is built from a list of measured and predicted phases of these elements, in the same method. Most of those were relaxed by a learned potential and then loosely by DFT, which in a few left the potential's cell as it was.", "In our tests the cohesive energies of 22 transition metals missed by 0.4 eV per atom on average, and a compound carries its elements' errors in proportion.", "The states at the Fermi level are averaged over about 0.1 eV.", "A label such as Ga1 counts that element's sites, in the structure's order.", "The formation energy is relative to double hcp La, hcp Sc (ferromagnetic in r²SCAN, unlike the real metal; the moments lower that metal by about 40 meV per Sc atom) and α-Ga.", "Our list of phases has no other structure of this formula, so none was compared."], "structure": {"cell": {"a": 3.473, "c": 10.503}, "sites": [["La", "1a", 0, 0, 0], ["Sc", "2g", 0, 0, 0.3481], ["Ga", "1d", 0.5, 0.5, 0.5], ["Ga", "2h", 0.5, 0.5, 0.2024]], "relaxed_in": "r²SCAN", "before_relaxation": {"source": "a calculated one from the Alexandria database", "space_group": "P4/mmm", "cell": {"a": 3.477, "c": 10.58}, "sites": [["La", "1a", 0, 0, 0], ["Sc", "2g", 0, 0, 0.3473], ["Ga", "1d", 0.5, 0.5, 0.5], ["Ga", "2h", 0.5, 0.5, 0.2001]]}}, "values": {"formation_energy_eV_per_atom": -0.627, "energy_above_hull_meV_per_atom": 80, "cohesive_energy_eV_per_atom": 4.04, "band_gap_eV": 0.0, "states_at_fermi_level_per_eV_per_atom": 0.44, "unenhanced_sommerfeld_coefficient_mJ_per_K2_per_mol_of_atoms": 1.03, "density_g_per_cm3": 5.74, "volume_Å3_per_atom": 21.11, "magnetic_order": "none", "dimensions_of_bonding": 3, "is_polar": false, "nearest_neighbours_Å": {"Sc–Ga": 2.89, "La–Ga": 3.25}, "neighbours": {"La": "8 Ga at 3.25 Å, 4 La at 3.47 Å and 2 Sc at 3.66 Å", "Sc": "8 Ga (4 at 2.89 and 4 at 2.93 Å), 5 Sc (1 at 3.19 and 4 at 3.47 Å) and 1 La at 3.66 Å", "Ga1": "8 Sc at 2.93 Å and 2 Ga at 3.13 Å", "Ga2": "4 Sc at 2.89 Å, 1 Ga at 3.13 Å and 4 La at 3.25 Å"}, "lowest_mixture_of_other_formulas": [{"formula": "Sc3Ga2", "space_group": "I4/mcm", "share_of_atoms": 0.556, "formation_energy_eV_per_atom": -0.643, "structure_is_from": "the Materials Project"}, {"formula": "La2Ga3", "space_group": "Cmcm", "share_of_atoms": 0.278, "formation_energy_eV_per_atom": -0.768, "structure_is_from": "Alexandria"}, {"formula": "LaGa2", "space_group": "P6/mmm", "share_of_atoms": 0.167, "formation_energy_eV_per_atom": -0.819, "structure_is_from": "the Materials Project"}], "energy_above_that_mixture_meV_per_atom": 80}, "notes_on_the_results": {"notes": ["No lower state came from starting with parallel or opposed spins."]}, "run_times": {"relaxation_and_ground_state": ["The learned potential PET-MAD, first guess at the structure, which DFT may not use (6 atoms): 14 s on 4 vCPUs (AMD EPYC).", "r²SCAN single point, 10 runs: from 6 s (6 atoms, 256 k-points, light settings) to 25 s (12 atoms, 128 k-points, spin-polarised, light settings) on 4 vCPUs (AMD EPYC), summing to 2.4 min.", "r²SCAN relaxation (6 atoms, 288 k-points, 6 steps): 16 s on 4 vCPUs (AMD EPYC).", "r²SCAN single point with band energies (6 atoms, 384 k-points, bands at 164 k-points): 12 s on 4 vCPUs (AMD EPYC).", "Together these used 13 vCPU-minutes."]}}